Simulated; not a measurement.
{"formula": "Cu4O(PO4)2", "space_group": "P-1", "property": "vacancy", "of": {"defect": "O vacancy", "site": ["O", "2i", 0.2016, 0.776, 0.7971], "charge": 0}, "method": {"name": "r²SCAN supercell, relaxed in a fixed cell", "program": "dft", "known_error": "In 25 pure metals the vacancy's energy was 0.3 eV from the measured one on average and up to 1.1 eV off, and O's in twelve oxides 0.8 eV and up to 1.9; no alloy or metallic compound was checked, and of magnetic compounds only two oxides, whose O vacancies were 0.3 and 0.9 eV too high."}, "notes": ["It is in an antiferromagnetic supercell of 120 atoms that repeats every 10.1 Å.", "In the compound the chemical potential of O is at most its element's, and wherever it is lower, the vacancy costs less by as much.", "Only the neutral defect was calculated, though in a crystal with a gap a charged one may cost less.", "An element's sites are numbered in the order in which the structure lists them.", "The remaining notes are on the crystal's structure and ground state.", "r²SCAN can choose the wrong magnetic order, or give one to a crystal that really has none."], "caution": "Some of these results are doubtful; see the notes after them.", "values": {"formation_energy_with_its_atom_put_in_its_element_eV": 2.73, "the_same_with_no_atom_moved_eV": 3.27, "element_as": "O₂ molecules", "change_of_net_moment_muB": 0.0}, "structure": {"cell": {"a": 6.252, "b": 7.567, "c": 8.038, "alpha": 99.77, "beta": 112.16, "gamma": 97.9}, "sites": [["Cu", "2i", 0.0898, 0.3778, 0.2393], ["Cu", "2i", 0.1494, 0.8815, 0.5876], ["Cu", "2i", 0.3434, 0.8253, 0.0635], ["Cu", "2i", 0.3876, 0.6076, 0.7601], ["P", "2i", 0.1281, 0.239, 0.8481], ["P", "2i", 0.5003, 0.284, 0.5777], ["O", "2i", 0.0131, 0.0856, 0.6656], ["O", "2i", 0.0203, 0.7735, 0.0372], ["O", "2i", 0.1488, 0.4296, 0.8065], ["O", "2i", 0.2016, 0.776, 0.7971], ["O", "2i", 0.2476, 0.2925, 0.4628], ["O", "2i", 0.3488, 0.7199, 0.537], ["O", "2i", 0.3715, 0.2078, 0.9704], ["O", "2i", 0.383, 0.5312, 0.2641], ["O", "2i", 0.4914, 0.8756, 0.328]], "relaxed_in": "r²SCAN", "starting_structure": "a measured one from the Crystallography Open Database"}, "ground_state": {"method": "r²SCAN", "program": "dft", "energy_above_hull_meV_per_atom": 11, "magnetic_order": "antiferromagnetic"}, "notes_on_the_results": {"notes": ["Those differ slightly, which adds to the error of any difference between the runs, and can by itself fail a check.", "Of the sites that DFT relaxed, the cheapest is O4.", "Relaxing moves the nearest atoms: 4 Cu by between 0.01 Å inwards and 0.27 Å outwards. The distances that shorten by 0.4 Å or more, to under 3.6 Å, are 1 Cu–Cu from 3.00 to 2.60 Å and 1 Cu–P from 3.53 to 3.13 Å.", "The crystal's gap in r²SCAN is 1.31 eV, and the vacancy leaves 1.0 electrons in levels about 0.3 eV under the conduction band. Its empty levels lie down to about 0.3 eV under the conduction band, and further filled levels lie up to about 0.1 eV above the valence band. In so small a cell, the vacancy's energy can lie 0.5 eV from a lone one's.", "A learned potential (PET-OMat) gave DFT its first guess. It also pushed the atoms around this vacancy to look for other minima, and the lowest that it reached in that way led DFT to the same energy as another starting structure. From the undistorted crystal, DFT reached the same energy. Further sites were relaxed only with that potential, which puts O2, O8, O7 and 5 more higher, though it can misrank them.", "The remaining notes are on the crystal's structure and ground state.", "Without a U, the gap in r²SCAN of a compound with moments on an open d shell can be several times too narrow."]}, "run_times": {"this_property": ["The learned potential PET-OMat, relaxations of a supercell with a vacancy (119 atoms, 9 defect positions): 5.0 min on 16 vCPUs (Intel Xeon).", "r²SCAN relaxation in a fixed cell, 5 runs (8 k-points, spin-polarised): from 2.6 min (119 atoms, 5 steps) to 4.4 min (119 atoms, 7 steps) on 16 vCPUs, summing to 18 min.", "r²SCAN single point, 8 runs (spin-polarised): from 19 s (60 atoms, 16 k-points) to 12 min (119 atoms, 18 k-points) on 16 vCPUs (Intel Xeon), summing to 24 min.", "r²SCAN relaxation in a fixed cell, with its SCF unconverged (119 atoms, 8 k-points, spin-polarised, 3 steps): 84 min on 16 vCPUs (Intel Xeon).", "r²SCAN relaxation in a fixed cell (119 atoms, 8 k-points, spin-polarised, 12 steps): 5.5 h on 32 vCPUs (Intel Xeon).", "Together these used 211 vCPU-hours.", "Its runs, timed or not, include those on the perfect crystal, but not any shared ones behind its element's energy."]}}